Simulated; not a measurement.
{"formula": "SnS", "space_group": "P-1", "property": "refractive index and optical absorption", "method": {"name": "r²SCAN+rVV10 by independent particles, moved to HSE06's gap, without excitons, local fields, phonons or spin–orbit coupling", "program": "dft", "known_error": "In our tests on 54 crystals with direct gaps over 1.2 eV, it missed the refractive index measured below the gap by 3% on average, while Abbe numbers were about a quarter too high, and absorption near the edge was often only half the measured."}, "notes": ["Local fields would lower the index and the absorption most for light polarised perpendicular to its layers. In our tests on four layered semiconductors, that index less the one within the layers was 0.2 to 0.6 too high, so a large birefringence may be half the real one, and a small one many times too small or of the wrong sign.", "The onsets share the error of HSE06's gap. In our tests on 150 semiconductors to which it gave 1 to 4 eV, HSE06 missed the measured gap by 0.3 eV on average, and was up to about 1 eV too narrow in ionic ones.", "Coordinates of k are in the reciprocal axes of the conventional cell."], "caution": "Some of these results are doubtful; see the notes after them.", "structure": {"cell": {"a": 5.819, "b": 5.918, "c": 6.058, "alpha": 77.24, "beta": 77.13, "gamma": 89.79}, "sites": [["Sn", "2i", 0.2207, 0.4695, 0.2477], ["Sn", "2i", 0.2765, 0.0718, 0.7425], ["S", "2i", 0.2009, 0.9203, 0.1925], ["S", "2i", 0.3005, 0.5074, 0.804]], "relaxed_in": "r²SCAN+rVV10", "starting_structure": "a calculated one from the Alexandria database"}, "values": {"refractive_index_at_long_wavelengths": 3.51, "electronic_permittivity": 12.3, "refractive_index_at_589_nm": 4.68, "refractive_index_at_589_nm_by_polarisation": {"at 36° from b": 4.35, "at 48° from c": 4.64, "at 31° from a": 5.02}, "birefringence_at_long_wavelengths": 0.338, "birefringence_at_589_nm": 0.676, "abbe_number": null, "onset_of_direct_absorption_at_1_per_μm_eV": 1.63, "onset_above_band_gap_eV": 0.61, "onset_of_direct_absorption_at_10_per_μm_eV": 2.03, "direct_absorption_at_589_nm_per_μm": 14, "efficiency_of_an_ideal_solar_cell_0.5_μm_thick_by_direct_absorption_percent": 15.9}, "measured": ["Measured on SnS (Pnma): electronic permittivity 14 (single crystal, along c, 300 K, oscillator fit to polarised far-infrared reflectivity).", "Measured on SnS (Pnma): electronic permittivity 19 (single crystal, along b, 300 K, oscillator fit to polarised far-infrared reflectivity).", "Measured on SnS (orthorhombic): refractive index 3.6 (single crystal, infrared, extrapolated to zero wavelength, excluding lattice and free-carrier parts, infrared reflection)."], "ground_state": {"method": "r²SCAN+rVV10", "program": "dft", "energy_above_hull_meV_per_atom": 17, "magnetic_order": "none"}, "notes_on_the_results": {"notes": ["Every transition is moved up by 0.24 eV, which makes the least direct gap 1.55 eV, as in HSE06. The band gap in HSE06 is 1.02 eV, and without phonons nothing is absorbed between the two.", "The transition across r²SCAN+rVV10's least direct gap, at a point near k = (0.31, −0.33, 0.49), is allowed: its Kane energy 2|p|²/m is 2.81 eV, as a mean over polarisations.", "Some polarisation reaches 1 per μm at 1.56 eV, and at 1.88 eV all of them do, a spread of 0.32 eV. The first polarisation lies at 43° from a and the last at 46° from b, 88° apart.", "Up to 9 eV, the mean ε₂, smoothed by 0.1 eV, has peaks of 19 at 2.9 eV and 16 at 4.2 eV.", "Light of 589 nm lies above the direct gap, so the index there is the real part of a complex one, which we haven't tested and which can change fast with the wavelength. The mean index rises by 0.2437 from 656 to 486 nm, for an Abbe number of 15.1, which doesn't count, since the crystal absorbs at or near those wavelengths.", "Sunlight (AM1.5G) offers 47.3 mA/cm² above the band gap of 1.02 eV, of which a film 500 nm thick on a mirror, with no reflection at its front, absorbs 24.4 by direct transitions. With only the radiative loss of a perfect absorber with that gap, a film's efficiency would be 15.9%. With so indirect a gap a real film also absorbs with a phonon's help, as silicon does, and could be far more efficient.", "The remaining notes are on the crystal's structure and ground state.", "The crystal lies 17 meV per atom above another structure of this formula, a measured one (COD 8104281) in space group Pnma.", "At its size, the gap in r²SCAN+rVV10 is typically 20 to 40% too narrow, by our tests, and can be under half the real one."]}, "run_times": {"this_property": ["HSE06 single point with band energies (8 atoms, 100 k-points, bands at 11 k-points): 32 s on 16 vCPUs (AMD EPYC).", "r²SCAN+rVV10 single point with independent-particle optics, 2 runs (8 atoms, 96 k-points): 24 s (1 k-point for the optics, 13 empty bands) and 7.3 min (37 empty bands, k·p interpolation between the k-points) on 4 vCPUs (AMD EPYC).", "Together these used 40 vCPU-minutes."]}}